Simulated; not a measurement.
{"formula": "NaLi2TlF6", "space_group": "R3", "property": "electric field gradients and quadrupole couplings", "method": {"name": "r²SCAN", "program": "dft", "known_error": "In our tests on 74 crystals, 83 quadrupole couplings of various elements lay typically 10% from the measured ones, and within 25% four times in five, though small ones can be far off."}, "notes": ["The gradients are for atoms at rest. Vzz is the tensor's principal value of largest size. A coupling is the size of eQVzz/h, for the isotope's tabulated quadrupole moment Q (Stone, IAEA, INDC(NDS)-0833, 2021). A site's number counts its element's sites in the structure's order.", "Spin–orbit coupling is left out, which can move the gradients at and beside Tl. In our tests it moved some heavy elements' by next to nothing, and Bi's in Bi₂Se₃ by over half.", "We haven't compared a gradient at Tl with measurement, so the known error doesn't cover it.", "The remaining notes are on the crystal's structure and ground state.", "The gap of a halide in r²SCAN is typically 25 to 35% too narrow, by our tests."], "values": {"sites": {"Na": {"Vzz_1e21_V_per_m2": 0.63, "asymmetry": 0.0, "Vzz_axis": "along c", "isotope": "23Na", "quadrupole_coupling_size_MHz": 1.59, "highest_NQR_line_MHz": 0.793}, "Li1": {"Vzz_1e21_V_per_m2": 0.045, "asymmetry": 0.0, "isotope": "7Li", "quadrupole_coupling_size_MHz": 0.044, "highest_NQR_line_MHz": 0.022}, "Li2": {"Vzz_1e21_V_per_m2": 0.042, "asymmetry": 0.0, "isotope": "7Li", "quadrupole_coupling_size_MHz": 0.041, "highest_NQR_line_MHz": 0.02}, "Tl": {"Vzz_1e21_V_per_m2": 8.37, "asymmetry": 0.0}, "F1": {"Vzz_1e21_V_per_m2": 10.7, "asymmetry": 0.21}, "F2": {"Vzz_1e21_V_per_m2": 7.12, "asymmetry": 0.32}}}, "structure": {"cell": {"a": 5.356, "c": 14.129}, "sites": [["Na", "3a", 0, 0, 0], ["Li", "3a", 0, 0, 0.2195], ["Li", "3a", 0, 0, 0.7149], ["Tl", "3a", 0, 0, 0.5049], ["F", "9b", 0.0436, 0.3407, 0.7824], ["F", "9b", 0.0661, 0.7196, 0.2803]], "relaxed_in": "r²SCAN", "starting_structure": "a calculated one from the Alexandria database"}, "ground_state": {"method": "r²SCAN", "program": "dft", "energy_above_hull_meV_per_atom": 29, "magnetic_order": "none"}, "run_times": {"this_property": ["r²SCAN single point with electric field gradients (10 atoms, 7×7×7 k-mesh): 19 s on 4 vCPUs (Intel Xeon)."]}}